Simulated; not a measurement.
{"formula": "Sr2SnBi2", "space_group": "P4/mbm", "property": "electric field gradients and quadrupole couplings", "method": {"name": "r²SCAN+rVV10", "program": "dft", "known_error": "In our tests on 74 crystals, 83 quadrupole couplings of various elements lay typically 10% from the measured ones, and within 25% four times in five, though small ones can be far off."}, "notes": ["The gradients are for atoms at rest. Vzz is the tensor's principal value of largest size. A coupling is the size of eQVzz/h, for the isotope's tabulated quadrupole moment Q (Stone, IAEA, INDC(NDS)-0833, 2021, and for Bi arXiv:2503.19488). The gradients are calculated with harder PAW data than usual, which can change the gradients at elements other than Bi by about a tenth.", "Spin–orbit coupling is left out, which can move the gradients at and beside Sn and Bi. In our tests it moved some heavy elements' by next to nothing, and Bi's in Bi₂Se₃ by over half."], "caution": "Some of these results are doubtful; see the notes after them.", "values": {"sites": {"Sr": {"Vzz_1e21_V_per_m2": 2.39, "asymmetry": 0.18, "isotope": "87Sr", "quadrupole_coupling_size_MHz": 17.7, "highest_NQR_line_MHz": 2.94}, "Sn": {"Vzz_1e21_V_per_m2": -19.6, "asymmetry": 0.0}, "Bi": {"Vzz_1e21_V_per_m2": -68.7, "asymmetry": 0.43, "Vzz_axis": "along c", "isotope": "209Bi", "quadrupole_coupling_size_MHz": 701, "highest_NQR_line_MHz": 115}}}, "structure": {"cell": {"a": 8.453, "c": 4.784}, "sites": [["Sr", "4g", 0.1731, 0.6731, 0], ["Sn", "2b", 0, 0, 0.5], ["Bi", "4h", 0.3685, 0.8685, 0.5]], "relaxed_in": "r²SCAN+rVV10", "starting_structure": "a calculated one from the Alexandria database"}, "ground_state": {"method": "r²SCAN+rVV10", "program": "dft", "energy_above_hull_meV_per_atom": 86, "magnetic_order": "none"}, "notes_on_the_results": {"notes": ["By Löwdin's projections, Bi's p orbital along the axis of Vzz holds 1.39 electrons, and the two across it 1.06 each on average. These counts move charge from anions to cations, so they compare only between sites with like neighbours, and to about 0.03 electron. In our tests such counts followed large changes of a gradient, but not always those of about 10%.", "At Sr and Sn, a coarser mesh of k-points may change the gradient by up to a quarter, or by 0.04 × 10²¹ V/m² where it is small.", "The remaining notes are on the crystal's structure and ground state.", "Another structure of this formula, one from Alexandria in space group Immm, lies 47 meV per atom below the crystal."]}, "run_times": {"this_property": ["r²SCAN+rVV10 single point with electric field gradients, 2 runs (10 atoms, 800 eV cutoff): 28 s (576 k-points) and 69 s (1,152 k-points) on 16 vCPUs (Intel Xeon).", "r²SCAN+rVV10 single point (10 atoms, 252 k-points): 37 s on 4 vCPUs (Intel Xeon).", "Together these used 28 vCPU-minutes."]}}